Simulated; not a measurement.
{"formula": "CsRbAgCl4", "space_group": "Cmcm", "property": "relaxed structure and formation energy", "method": {"name": "r²SCAN+rVV10", "program": "dft"}, "notes": ["A learned potential took the relaxation's first steps, and DFT finished it. No distortion of lower symmetry was looked for, except any that an order of spins or orbitals brings, so the crystal may be unstable against one.", "The hull is built from a list of measured and predicted phases of these elements, in the same method. Most of those were relaxed by a learned potential and then loosely by DFT, which in a few left the potential's cell as it was.", "In our tests the cohesive energies of 22 transition metals missed by 0.4 eV per atom on average, and a compound carries its elements' errors in proportion.", "The states at the Fermi level are averaged over about 0.1 eV.", "A label such as Cl1 counts that element's sites, in the structure's order.", "The formation energy is relative to bcc Cs, bcc Rb, fcc Ag and Cl₂ molecules.", "Our list of phases has no other structure of this formula, so none was compared."], "caution": "Some of these results are doubtful; see the notes after them.", "values": {"formation_energy_eV_per_atom": -1.629, "energy_above_hull_meV_per_atom": 32, "cohesive_energy_eV_per_atom": 3.06, "band_gap_eV": 0.0, "states_at_fermi_level_per_eV_per_atom": 0.38, "unenhanced_sommerfeld_coefficient_mJ_per_K2_per_mol_of_atoms": 0.89, "density_g_per_cm3": 3.67, "volume_Å3_per_atom": 30.25, "magnetic_order": "none", "dimensions_of_bonding": 3, "is_polar": false, "nearest_neighbours_Å": {"Ag–Cl": 2.52, "Rb–Cl": 3.34, "Cs–Cl": 3.35}, "neighbours": {"Cs": "9 Cl at 3.35 to 3.58 Å", "Rb": "9 Cl (1 at 3.34, 4 at 3.42 and 4 at 3.58 Å)", "Ag": "6 Cl (4 at 2.52, 1 at 2.61 and 1 at 2.63 Å) [AgCl₆ octahedron]", "Cl1": "1 Ag at 2.63 Å, 3 Rb (1 at 3.34 and 2 at 3.58 Å) and 2 Cs at 3.58 Å", "Cl2": "1 Ag at 2.61 Å, 3 Cs (1 at 3.35 and 2 at 3.57 Å) and 2 Rb at 3.58 Å", "Cl3": "2 Ag at 2.52 Å (180° apart), 2 Rb at 3.42 Å and 2 Cs at 3.49 Å"}, "lowest_mixture_of_other_formulas": [{"formula": "CsAgCl3", "space_group": "I4/mmm", "share_of_atoms": 0.714, "formation_energy_eV_per_atom": -1.413, "structure_is_from": "the Materials Project"}, {"formula": "RbCl", "space_group": "Pm-3m", "share_of_atoms": 0.286, "formation_energy_eV_per_atom": -2.282, "structure_is_from": "the Materials Project"}], "energy_above_that_mixture_meV_per_atom": 32}, "structure": {"cell": {"a": 7.136, "b": 16.66, "c": 7.125}, "sites": [["Cs", "4c", 0, 0.1048, 0.25], ["Rb", "4c", 0, 0.389, 0.25], ["Ag", "4c", 0, 0.7475, 0.25], ["Cl", "4c", 0, 0.5895, 0.25], ["Cl", "4c", 0, 0.9039, 0.25], ["Cl", "8d", 0.25, 0.25, 0]], "relaxed_in": "r²SCAN+rVV10", "before_relaxation": {"source": "a calculated one from the Alexandria database", "space_group": "Cmcm", "cell": {"a": 7.334, "b": 16.889, "c": 7.352}, "sites": [["Cs", "4c", 0, 0.1059, 0.25], ["Rb", "4c", 0, 0.3872, 0.25], ["Ag", "4c", 0, 0.748, 0.25], ["Cl", "4c", 0, 0.5922, 0.25], ["Cl", "4c", 0, 0.9024, 0.25], ["Cl", "8d", 0.25, 0.25, 0]]}}, "notes_on_the_results": {"notes": ["Through its 6 Cl, Ag shares corners with 4 Ag (Ag–Cl–Ag 180°). That count leaves out Cs and Rb.", "The RbCl in the mixture lies 5 meV per atom below its usual form, which is in space group Fm-3m (COD 9009736).", "No lower state came from starting with parallel or opposed spins. The first, coarse run had moments, which died in the relaxation.", "By the formula's charges, there are holes on its Ag or its anions, which r²SCAN+rVV10 may spread too far. So the real crystal may have moments or a gap, as most other salts with such holes do in our calculations."], "on_the_method": {"known_error": "On compounds with a large volume per atom in our tests, it missed measured formation enthalpies by 0.06 eV per atom and volumes by 1.7% on average. Its competing phases and elements may have used any of our builds. Put on one zero, their energies agreed within 0.13 meV per atom in nine of ten, but about one magnetic run in fifty ended in another state."}}, "run_times": {"relaxation_and_ground_state": ["The learned potential PET-MAD, first guess at the structure, which DFT may not use (14 atoms): 10 s on 4 vCPUs (AMD EPYC).", "r²SCAN+rVV10 single point, 3 runs (14 atoms): from 19 s (48 k-points, light settings) to 38 s (24 k-points, spin-polarised) on 4 vCPUs (Intel Xeon), summing to 76 s.", "r²SCAN+rVV10 single point, 14 runs: from 6 s (14 atoms, 48 k-points, spin-polarised, light settings) to 27 s (28 atoms, 24 k-points, spin-polarised, light settings) on 16 vCPUs, summing to 3.0 min.", "r²SCAN+rVV10 relaxation, 2 runs (14 atoms, 120 k-points, spin-polarised, 5 steps): 17 to 46 s each on 16 vCPUs.", "r²SCAN+rVV10 single point with band energies (14 atoms, 120 k-points, bands at 114 k-points): 10 s on 16 vCPUs (AMD EPYC).", "Together these used 73 vCPU-minutes."]}}